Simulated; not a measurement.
{"formula": "CuScS2", "space_group": "P3m1", "property": "point defect", "of": {"defect": "Mg on Sc's site"}, "method": {"name": "r²SCAN supercell at one k-point, searched from several starting structures in PBEsol, corrected for its size, and set against HSE06's band edges", "program": "VASP 6.6.1, with our DFT code for the band edges and the permittivity, and pydefect 0.10.1 for the correction", "known_error": "Twenty-four acceptors' levels were 0.26 eV from measured ones on average, and mostly too deep; formation energies were 0.5 eV off for Schottky and Frenkel pairs, nearly all in halides, and a like calculation of neutral oxygen vacancies was 0.8 eV off."}, "notes": ["Charges from +1 to −1 were calculated, in a supercell of 48 atoms whose images lie 9.6 Å apart. There, at one mean-value k-point, away from Γ, VASP relaxed seven defect structures with PBEsol, and then, with r²SCAN, the best at each charge that the defect held. A relaxation stops, often at its first step in the second functional, once it is predicted to gain under 4 meV more in the first or 8 meV in the second, and that gain is counted. One that runs out of steps may have up to 50 meV left. The size correction (after Kumagai and Oba) uses a static permittivity of 12 to 21 by axis.", "Only the nearest neighbours are listed, so longer bonds may be left out.", "The remaining notes are on the crystal's structure and ground state.", "r²SCAN puts Cu's and Ag's filled d levels too high, so such a compound's gap is typically 0.6 to 1.1 eV too narrow, and can close."], "caution": "Some of these results are doubtful; see the notes after them.", "structure": {"cell": {"a": 3.735, "c": 5.997}, "sites": [["Cu", "1a", 0, 0, 0], ["Sc", "1b", "1/3", "2/3", 0.3989], ["S", "1a", 0, 0, 0.6232], ["S", "1c", "2/3", "1/3", 0.1401]], "relaxed_in": "r²SCAN", "starting_structure": "a measured one from the Crystallography Open Database"}, "values": {"host_band_gap_eV": 1.89, "stable_charges": [0, -1], "transition_levels": [{"charges": "0/-1", "above_valence_band_eV": 0.03, "below_conduction_band_eV": 1.86, "kind": "shallow acceptor"}], "formation_energy_with_fermi_level_at_valence_band_top_eV": {"0": 0.83, "-1": 0.87}, "formation_energy_with_fermi_level_in_mid_gap_eV": -0.08, "growth_for_these_energies": {"favours_the_defect": "most", "chemical_potentials_from_elements_at_0_K_eV": {"Mg": -2.98, "Sc": -5.03}, "in_equilibrium_with": ["solid CuS from the Materials Project", "solid MgS from the Materials Project"]}}, "ground_state": {"method": "r²SCAN", "program": "our DFT code", "energy_above_hull_meV_per_atom": 0, "magnetic_order": "none"}, "notes_on_the_results": {"notes": ["Aligned by the mean electrostatic potential, HSE06's valence-band top lies 0.55 eV below r²SCAN's, and its conduction-band bottom 0.23 eV above r²SCAN's, whose gap is 1.11 eV with the supercell's settings. Unless it is said below, a deep level stays put while those edges move, so its depth changes by that edge's shift.", "The level (0/−1) is shallow: no deeper state of its hole was found by a search that began in PBEsol, and a hydrogen-like model with a calculated band mass of 0.72 free-electron masses binds it by roughly 0.032 eV.", "At a charge of −1, it has 6 S at 2.45 to 2.77 Å, where Sc had 6 S at 2.54 to 2.66 Å.", "With the Fermi level at the valence-band top, the formation energy is 2.19 eV at a charge of +1. By these runs that charge is never stable, and in a larger cell the defect may not keep it.", "With the Fermi level less than 1.03 eV below the conduction-band bottom its energy is below zero, so it would form until it had pushed the Fermi level back."]}, "run_times": {"this_property": ["Our DFT code, r²SCAN single point (4 atoms, 144 k-points): 5 s on 4 vCPUs (AMD EPYC).", "Our DFT code, HSE06 single point with band energies (4 atoms, 243 k-points, bands at 2 k-points): 26 s on 16 vCPUs (AMD EPYC).", "Our DFT code, r²SCAN single point with band energies (4 atoms, 288 k-points, bands at 4 k-points): 6 s on 4 vCPUs (AMD EPYC).", "Our DFT code, r²SCAN DFPT Γ-point phonons, permittivity and Born charges with their ground state (4 atoms, 243 k-points, further k-points of its own for the field's response): 38 s on 4 vCPUs (AMD EPYC).", "pydefect, finite-size charge corrections, 6 runs: 2 to 3 s each on 4 vCPUs (AMD EPYC), summing to 17 s.", "Its runs, timed or not, include those on the perfect crystal, and any on an element, but not those behind its hull of competing phases."]}}